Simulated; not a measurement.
{"formula": "CoMn3O8", "space_group": "R-3m", "property": "magnetic ground state among collinear orders", "method": {"name": "r²SCAN+U (U = 2.3 eV on Co and 1.7 eV on Mn)", "program": "dft", "known_error": "On oxides and halides with a U in our tests, it told rightly whether a magnet has a net moment or is an antiferromagnet in 158 of 184, missed measured ordered moments by 0.3 μB on average, and gave an order to 10 of 11 that really have none. Its competing phases and elements may have used any of our builds. Put on one zero, their energies agreed within 0.13 meV per atom in nine of ten, but about one magnetic run in fifty ended in another state."}, "notes": ["The moments are spins alone, and a site's is that within a sphere whose radius is about 0.4 of its atom's shortest bond.", "A label such as O1 counts that element's sites, in the structure's order.", "In our tests on oxides, the gap in r²SCAN with a U missed measured ones by 0.5 eV on average, and was about as often too wide as too narrow."], "caution": "Some of these results are doubtful; see the notes after them.", "values": {"magnetic_order": "ferromagnetic", "kind_of_order_is_decided_in_this_method": true, "net_moment_μB_per_formula_unit": 10.0, "magnetisation_T": 0.9, "site_moments_μB": {"Co": 1.08, "Mn": 2.69, "O1": -0.04, "O2": -0.05}, "list_of_orders": [{"order": "parallel spins", "energy_meV_per_magnetic_atom": 0}, {"order": "spins opposed in half of the Co–Mn pairs at 2.82 Å and none of the Mn–Mn pairs at 2.86 Å", "energy_meV_per_magnetic_atom": 1.3}, {"order": "spins opposed in 1/6 of the Co–Mn pairs at 2.82 Å and 1/3 of the Mn–Mn pairs at 2.86 Å", "energy_meV_per_magnetic_atom": 3.4}]}, "structure": {"cell": {"a": 5.716, "c": 13.692}, "sites": [["Co", "3a", 0, 0, 0], ["Mn", "9d", 0.5, 0, 0.5], ["O", "6c", 0, 0, 0.2367], ["O", "18h", 0.1468, 0.8532, 0.0869]], "relaxed_in": "r²SCAN+U (U = 2.3 eV on Co and 1.7 eV on Mn)", "starting_structure": "a calculated one from the Alexandria database"}, "ground_state": {"method": "r²SCAN+U", "program": "dft", "energy_above_hull_meV_per_atom": 117}, "notes_on_the_results": {"notes": ["By their coarse meshes of k-points, the list's energies can be several meV off.", "Another structure of this formula, one from the Materials Project in space group R-3m too but with its atoms arranged differently, lies 25 meV per atom below the crystal.", "This is the lowest state found from 15 collinear starts. The list's distances and energies, per Co or Mn atom, are from rougher runs with fewer k-points, on the structure relaxed from parallel spins. With the two compared states relaxed and with the full k-points, the best other state lies 1.2 meV per Co or Mn atom higher. The list leaves out further states, from +6.7 up.", "The electrons with a U may settle in several states, and this is the lowest that a search found in this cell."]}}